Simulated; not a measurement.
{"formula": "Eu2Pb", "space_group": "Pnma", "property": "orbital make-up of the electronic states", "method": {"name": "r²SCAN, with Löwdin's projections of the states", "program": "our DFT code", "known_error": "In our tests on 61 crystals, our DFT code and VASP agreed within 0.05 eV on a centre and 1 point on a share nine times in ten, but another choice of orbitals often changes a share by 10 to 60% of itself, and typically moves a centre by 0.1 eV, or by 0.3 for an early metal's d and 0.7 for a metal's p."}, "notes": ["Our DFT code projects the states on free atoms' orbitals, made orthogonal by Löwdin's method, and our own script averages over energy, so counts and shares are approximate.", "A shell's centre is the mean energy of the middle 80% of its filled states, over all its element's atoms, and its marks are the means around their 10% and 90% points. Its count includes its share of the bonds, so a formally empty shell has one too.", "Energies are from the Fermi level, and states are counted down to −12 eV, or −17 for Eu 5d, Pb 6s and Pb 6p. A shell may have gaps between its marks, so its centre is a mean and needn't be a level. Weight in a distant band can pull a mark far out, and the centre too.", "Densities of states are of both spins, and are converged to about 5%, except beside narrow peaks and in dips. Those at the Fermi level are averaged over about 0.1 eV, so beside a steep edge they take in its tail.", "The rest of the states lies in shells that aren't named, such as most elements' outer s, or in no orbital, as between the atoms. Most metals' empty p shells aren't projected on, so their neighbours' counts and shares take in part of that weight.", "The d shell of Eu is wide enough to take in part of the neighbours' states, so its weight in the filled states and at the Fermi level can be too high.", "These states are calculated without spin–orbit coupling, which would split Eu 4f and Pb 6p.", "The remaining notes are on the crystal's structure and ground state.", "r²SCAN puts Eu's filled 4f levels too high, which narrows the gap of a compound of divalent Eu or closes it, and its volume can be 5% too small.", "r²SCAN can choose the wrong magnetic order in a metal."], "values": {"filled_shells": {"Eu 5d": {"electrons_per_atom": 1.4, "centre_eV": -2.0, "lower_mark_eV": -7.3, "upper_mark_eV": -0.5}, "Eu 4f": {"electrons_per_atom": 6.9, "centre_eV": -0.4, "lower_mark_eV": -0.5, "upper_mark_eV": -0.3}, "Pb 6s": {"electrons_per_atom": 1.4, "centre_eV": -8.42, "lower_mark_eV": -8.7, "upper_mark_eV": -7.9}, "Pb 6p": {"electrons_per_atom": 3.0, "centre_eV": -1.61, "lower_mark_eV": -2.8, "upper_mark_eV": -0.8}}, "states_at_the_fermi_level_per_eV_per_atom": 0.12, "mean_states_per_eV_per_atom_in_ranges_from_the_fermi_level": {"−1.5 to 0 eV": 3.74, "−0.3 to 0 eV": null, "0 to 0.3 eV": 0.17, "0 to 1.5 eV": 0.76}, "shares_at_the_fermi_level_percent": {"Eu 4f": 45, "Eu 5d": 36, "Pb 6p": 15, "the rest": 4}, "states_at_the_fermi_level_per_eV_per_atom_of_its_element": {"Eu 5d": 0.065, "Eu 4f": 0.08, "Pb 6s": 0.001, "Pb 6p": 0.052}}, "structure": {"cell": {"a": 7.462, "b": 5.519, "c": 9.945}, "sites": [["Eu", "4c", 0.0114, 0.25, 0.2151], ["Eu", "4c", 0.2033, 0.25, 0.5842], ["Pb", "4c", 0.2426, 0.25, 0.9112]], "relaxed_in": "r²SCAN", "starting_structure": "a calculated one from the Open Quantum Materials Database"}, "ground_state": {"method": "r²SCAN", "program": "our DFT code", "energy_above_hull_meV_per_atom": 0, "magnetic_order": "antiferromagnetic"}, "notes_on_the_results": {"notes": ["No value is given for the mean density of states from −0.3 to 0 eV, since the k-mesh may be too coarse for it.", "Within 1.5 eV of the Fermi level the density of states, per eV and atom and averaged over about 0.1 eV, is highest (14.10) at −0.40 eV. It stays above half of that from −0.58 to −0.23 eV. Within 1.5 eV of the Fermi level it is lowest (0.094) at +0.05 eV."]}, "run_times": {"this_property": ["Our DFT code, r²SCAN single point with density of states (12 atoms, 140 k-points, 756-point k-mesh for the density of states, spin-polarised): 6.1 min on 16 vCPUs (AMD EPYC)."]}}